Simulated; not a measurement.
{"material": "amorphous As₄₀Sb₁₂S₄₈", "family": "chalcogenide glasses", "design": {"Ge": 0, "As": 40, "Sb": 12, "Si": 0, "Ga": 0, "chalcogens": {"S": 100}}, "nominal_atomic_percent": {"As": 40, "Sb": 12, "S": 48.0}, "method": "One small cell of this glass, which a learned potential quenched from the melt. r²SCAN-D3 in the DFT code relaxed the atoms without spin, in a cell whose volume the potential had set, and HSE06 was run on the result. A gap lies between a cell's highest filled and lowest empty levels at Γ. The gap without tail states leaves about four orbitals per hundred atoms out of each band. The formation energy is from the elements' crystals, with no correction. The quench is many orders of magnitude faster than any real melt's, and the glass has no hydrogen or pores, so a deposited film may be denser or lighter. This composition may crystallise or unmix when it is really melted. In tests r²SCAN-D3 lowered the potential's resting cells by 20 to 75 meV/atom, so the potential's structures are approximate. No glass with Sb and without Ge was compared with measurements. In such selenides this potential has given Sb four Se at 2.72 Å, where measured Ge–Ga–Sb–Se glasses have three at 2.58 Å, so this network may be its artefact.", "check_against_measurements": "None of these values has been checked against measurements.", "atoms_in_the_cell": {"As": 32, "S": 39, "Sb": 10}, "shows_crystalline_order": false, "formation_energy_ev_per_atom": -0.066, "r2scan_gap_ev": 0.72, "r2scan_gap_without_tail_states_ev": 1.643, "hse06_gap_ev": 1.106, "hse06_gap_without_tail_states_ev": 2.112, "relaxation": {"converged": true, "steps": 17, "energy_change_ev": -1.989, "largest_force_left_ev_per_angstrom": 0.046}, "structure_from_the_learned_potential": {"cubic_cell_side_angstrom": 13.129, "positions_angstrom": {"As": [[12.663, 2.439, 7.7], [2.897, 7.241, 8.726], [7.829, 0.857, 12.281], [3.504, 4.624, 3.528], [1.017, 5.651, 8.059], [10.119, 12.147, 5.724], [7.775, 9.859, 1.061], [8.621, 1.674, 10.082], [2.844, 0.616, 6.806], [4.909, 10.797, 12.425], [6.864, 2.11, 3.132], [4.057, 11.768, 3.684], [2.472, 10.193, 6.898], [11.013, 4.436, 7.767], [1.85, 11.118, 4.716], [3.382, 7.84, 6.327], [12.323, 9.846, 2.759], [4.389, 11.775, 7.297], [1.12, 4.599, 4.509], [3.032, 4.827, 0.346], [4.749, 0.925, 9.895], [3.304, 11.102, 10.498], [5.68, 8.551, 11.61], [5.914, 1.764, 5.464], [0.492, 4.95, 0.433], [1.49, 4.259, 10.141], [3.249, 9.78, 0.892], [11.377, 7.974, 4.159], [10.729, 0.331, 10.123], [1.383, 8.951, 3.545], [9.864, 6.826, 1.176], [5.934, 2.386, 12.944]], "S": [[11.239, 0.701, 7.963], [0.612, 2.443, 4.163], [0.012, 2.752, 0.321], [8.871, 8.378, 2.47], [0.06, 2.508, 9.889], [1.396, 10.066, 11.133], [4.471, 5.715, 9.062], [9.468, 11.213, 0.444], [9.131, 11.046, 4.024], [2.126, 11.702, 1.268], [3.719, 1.532, 4.892], [11.98, 0.087, 2.402], [5.927, 9.176, 9.472], [4.652, 9.823, 2.679], [11.192, 4.999, 5.652], [2.095, 4.331, 6.58], [6.79, 0.039, 2.343], [3.77, 2.102, 8.234], [8.222, 5.101, 11.296], [2.877, 0.154, 10.946], [4.998, 2.916, 10.996], [12.539, 9.203, 0.624], [3.283, 6.325, 2.042], [5.593, 7.973, 6.263], [11.519, 6.294, 2.658], [5.531, 11.43, 5.396], [5.931, 3.953, 5.792], [8.972, 3.458, 7.552], [9.83, 11.155, 9.494], [3.309, 3.135, 1.824], [8.591, 5.039, 1.815], [9.402, 2.044, 0.257], [11.916, 10.781, 5.837], [8.955, 8.795, 7.125], [0.149, 5.588, 11.391], [0.345, 7.757, 5.15], [7.877, 8.686, 12.249], [8.907, 2.195, 4.188], [12.357, 8.452, 8.422]], "Sb": [[8.521, 4.398, 5.312], [0.195, 11.4, 12.862], [11.902, 2.537, 2.494], [12.95, 10.792, 8.092], [10.08, 3.501, 11.438], [8.309, 11.129, 7.511], [10.078, 8.564, 9.294], [6.798, 5.018, 0.138], [6.491, 7.012, 8.376], [9.438, 12.83, 2.329]]}}, "structure_relaxed_by_dft": {"cubic_cell_side_angstrom": 13.129, "positions_angstrom": {"As": [[12.329, 2.817, 7.754], [2.731, 7.2, 8.723], [7.765, 0.654, 12.278], [3.54, 4.761, 3.328], [1.068, 5.487, 7.907], [10.043, 12.121, 5.828], [7.959, 9.964, 0.976], [8.12, 1.33, 9.889], [2.902, 0.67, 7.016], [5.0, 10.871, 12.535], [6.859, 2.095, 3.46], [4.124, 11.746, 3.67], [2.422, 10.25, 6.833], [10.827, 5.094, 7.824], [1.852, 11.325, 4.725], [3.27, 7.855, 6.348], [12.219, 9.934, 2.612], [4.365, 11.684, 7.38], [1.222, 4.548, 4.428], [2.885, 5.032, 0.207], [4.574, 0.92, 10.232], [3.372, 11.097, 10.634], [5.821, 8.66, 11.739], [6.063, 1.74, 5.797], [0.342, 4.85, 0.144], [1.519, 4.137, 9.993], [3.405, 9.699, 0.927], [11.326, 8.041, 4.049], [10.411, 0.361, 9.875], [1.308, 9.249, 3.447], [9.764, 6.691, 1.13], [5.979, 2.168, 0.055]], "S": [[10.69, 1.301, 7.785], [0.841, 2.36, 4.016], [0.187, 2.612, 0.117], [8.685, 8.26, 2.359], [0.166, 2.309, 9.663], [1.585, 9.873, 11.176], [4.382, 5.747, 9.117], [9.739, 11.295, 0.604], [9.278, 10.977, 4.084], [2.147, 11.562, 1.312], [3.878, 1.46, 5.162], [12.28, 13.126, 2.308], [5.765, 9.207, 9.555], [4.642, 9.677, 2.832], [11.193, 5.291, 5.711], [2.312, 4.314, 6.439], [6.937, 0.131, 2.441], [3.937, 2.127, 8.438], [8.065, 5.099, 11.276], [2.618, 0.075, 11.061], [4.793, 2.859, 11.339], [12.648, 8.937, 0.608], [3.026, 6.507, 1.931], [5.488, 7.873, 6.359], [11.516, 6.331, 2.545], [5.518, 11.534, 5.481], [5.985, 3.991, 5.944], [8.691, 4.419, 7.796], [10.224, 11.235, 9.379], [3.255, 3.303, 1.61], [8.615, 4.809, 1.805], [9.599, 1.842, 12.944], [11.888, 10.8, 5.998], [9.158, 8.546, 7.118], [0.056, 5.47, 11.11], [0.322, 7.83, 4.93], [8.076, 9.002, 12.074], [8.944, 2.387, 4.5], [12.72, 8.421, 8.576]], "Sb": [[8.371, 4.659, 5.308], [0.248, 11.125, 12.902], [12.152, 2.423, 2.342], [12.897, 10.853, 8.206], [9.679, 3.288, 10.932], [8.458, 10.841, 7.655], [10.45, 7.706, 9.052], [6.755, 4.803, 0.186], [6.362, 7.026, 8.528], [9.615, 12.895, 2.507]]}}, "run_times": ["a learned potential's quench at 0.5 K/ps in LAMMPS, 4 melts to a run, 4 runs (400 atoms): 7,022 to 7,232 s each on 4 vCPUs (AMD EPYC).", "a learned potential's quench of 6 small cells in LAMMPS (81 atoms): 317 s on 4 vCPUs (AMD EPYC).", "r²SCAN-D3 relaxation, 6 runs (78 to 81 atoms): 113 to 317 s each on 16 vCPUs (AMD EPYC, Intel Xeon).", "r²SCAN-D3 single point, 6 runs (78 to 81 atoms): 7 to 13 s each on 16 vCPUs (AMD EPYC).", "HSE06 single point, 6 runs (78 to 81 atoms): 23 to 54 s each on 16 vCPUs (AMD EPYC, Intel Xeon)."]}